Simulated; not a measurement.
{"formula": "Ba2Sb", "space_group": "Pnma", "property": "magnetic ground state among collinear orders", "method": {"name": "r²SCAN+rVV10", "program": "dft", "known_error": "On metals with no moment on V to Ni or in an f shell in our tests, it told rightly whether a magnet has a net moment or is an antiferromagnet in 4 of 7, gave moments to 7 of 18 that have no magnetic order, and made weak magnets' moments several times too large. Its competing phases and elements may have used any of our builds. Put on one zero, their energies agreed within 0.13 meV per atom in nine of ten, but about one magnetic run in fifty ended in another state."}, "notes": ["The moments are spins alone, and a site's is that within a sphere whose radius is about 0.4 of its atom's shortest bond.", "A label such as Ba1 counts that element's sites, in the structure's order.", "The values with spin–orbit coupling rest on a further run, with no atom moved and the spins started along c. All the others leave it out.", "The polarisation is averaged over about 0.1 eV."], "caution": "Some of these results are doubtful; see the notes after them.", "values": {"magnetic_order": "ferromagnetic", "kind_of_order_is_decided_in_this_method": false, "net_moment_μB_per_formula_unit": 0.98, "magnetisation_T": 0.092, "site_moments_μB": {"Ba1": 0.14, "Ba2": 0.18}, "spin_polarisation_at_fermi_level_percent": 44, "with_spin_orbit": {"sizes_of_spin_moments_μB": {"Ba": 0.16}, "net_spin_moment_μB_per_formula_unit": 0.98}, "without_it_on_the_same_k_points": {"sizes_of_spin_moments_μB": {"Ba": 0.16}, "net_spin_moment_μB_per_formula_unit": 0.98}, "list_of_orders": [{"order": "parallel spins", "energy_meV_per_magnetic_atom": 0}, {"order": "parallel spins (0.2 μB on only half of the Ba)", "energy_meV_per_magnetic_atom": 1.0}, {"order": "spins opposed in half of the Ba2–Ba2 pairs at 5.95 Å", "energy_meV_per_magnetic_atom": 1.1}, {"order": "no moments", "energy_meV_per_magnetic_atom": 91}]}, "structure": {"cell": {"a": 8.332, "b": 5.305, "c": 11.278}, "sites": [["Ba", "4c", 0.0603, 0.25, 0.1807], ["Ba", "4c", 0.1411, 0.25, 0.5616], ["Sb", "4c", 0.2196, 0.25, 0.8716]], "relaxed_in": "r²SCAN+rVV10", "starting_structure": "a calculated one from the Alexandria database"}, "ground_state": {"method": "r²SCAN+rVV10", "program": "dft", "energy_above_hull_meV_per_atom": 26}, "notes_on_the_results": {"notes": ["By their coarse meshes of k-points, the list's energies can be several meV off.", "The magnetic order is undecided, since the lowest states are too close to rank with confidence. One of them has opposed spins and no net moment, and the values are for another. DFT often gives a metal weak moments that the real one lacks, so this one's may not be real.", "No state is clearly lower than this one, of those found from 11 collinear starts. The list's distances and energies, per Ba, are from rougher runs with fewer k-points, on the structure relaxed from parallel spins. With the two compared states relaxed and with the full k-points, the best other state lies 0.9 meV per Ba higher. One rougher run, whose opposed spins are slight within the atomic spheres, ended 1.6 meV per Ba below parallel spins, and isn't counted among the other states.", "The majority spin has a gap of 0.26 eV, with the Fermi level within 0.05 eV of its lower edge.", "The ground state's bands, in r²SCAN+rVV10, touch or overlap only slightly, and that functional can close a real gap."]}}